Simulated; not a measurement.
{"material": "amorphous Si₇₃B₁₆Al₁₁ oxide", "family": "silicate glasses and oxynitrides", "design": {"base": "Si", "second": "Al", "second_percent": 11, "third": "B", "third_percent": 16, "fourth": null, "fourth_percent": 0, "nitrogen": 0}, "nominal_atomic_percent": {"Al": 3.84, "B": 5.58, "O": 65.1, "Si": 25.48}, "method": "One cell of this glass, which learned potentials quenched from the melt and DFT then relaxed. One cell's values scatter about the glass's. Springs kept the hot anions from pairing. So fast a quench leaves more disorder than a real glass has, and the composition may really crystallise or unmix. VASP then calculated the cells in r²SCAN+rVV10 at one k-point, without spin. A cell counts as relaxed if no force is over 0.15 eV/Å. A learned potential proposes how the ions follow a strain or a field, and directions in which it slides are pinned. That can leave one cell's modulus a fifth too high. The moduli are Voigt's averages, an upper bound. Neighbours are counted within 1.32 times the cation's usual distance to its three nearest anions, and their means are over the cations. The mean bond length averages each kind of bond's median. The formation energy is from the elements' crystals and molecules, whose runs had their own cutoff and k-meshes, with no correction. The electrons' responses are plain r²SCAN's. The spectrum is of independent electrons on a finer mesh, with the empty bands raised by HSE06's shift. Tauc's line is fitted where α is 30,000 to 200,000 per cm, and no gap is given where it ends well below the cells' lowest transitions. The index is at 633 nm, from ε∞ in a finite field, with that spectrum's dispersion.", "check_against_measurements": {"summary": "Against measurements on dense films and bulk glasses of oxides and oxynitrides, this method's mean error, and its root-mean-square error in a change, were: density 1% low and 5% (45 cases); Young's modulus 18% low and 21% (29 cases); index 1% high and 3% (34 cases); dielectric constant κ 3% low and 37% (76 cases); Tauc gap 13% low and 23% (31 cases, and 1 with no value). Over amorphous materials of all sorts, they were 1% high and 2% for 50 bond lengths, and 1% high and 13% for 53 coordination numbers. No formation energy or thermal conductivity was compared.", "properties": {"density": {"bar": "met", "least_change_taken_as_resolved": "12%"}, "Young's modulus": {"bar": "missed, with an error in a change of 21% (23% among films), against a bar of 11% and 64% for predicting no change", "least_change_taken_as_resolved": "26%"}, "refractive index": {"bar": "missed, with an error in a change of 4.1% among films, against a bar of 3.5% and 19% for predicting no change", "least_change_taken_as_resolved": "7%"}, "dielectric constant κ": {"bar": "missed, with an error in a change of 37% (45% among films), against a bar of 15% and 90% for predicting no change", "least_change_taken_as_resolved": "57%"}, "Tauc gap": {"bar": "missed, with an error in a change of 23%, against a bar of 9% and 39% for predicting no change", "least_change_taken_as_resolved": "26%"}, "mean bond length": {"bar": "missed, with an error in a change of 2.7% among films, against a bar of 2% and 22% for predicting no change", "least_change_taken_as_resolved": "4%"}, "mean coordination number": {"bar": "missed, with an error in a change of 13% (15% among films), against a bar of 10% and 69% for predicting no change", "least_change_taken_as_resolved": "17%"}}}, "atoms_in_the_cell": {"Al": 4, "B": 6, "O": 67, "Si": 26}, "density_g_per_cm3": 2.126, "youngs_modulus_gpa": 45.221, "mean_coordination": 3.806, "mean_bond_length_angstrom": 1.608, "formation_energy_ev_per_atom": -2.82, "static_dielectric_constant": 3.791, "refractive_index": 1.459, "tauc_gap_ev": 7.022, "bulk_modulus_gpa": 29.36, "shear_modulus_gpa": 18.186, "electronic_dielectric_constant": 2.105, "hse06_gap_between_levels_at_gamma_ev": 6.414, "failures": [], "structure_from_the_learned_potential": {"cubic_cell_side_angstrom": 11.58, "positions_angstrom": {"Al": [[11.559, 0.246, 10.97], [0.51, 1.216, 4.066], [5.626, 6.103, 1.423], [10.295, 2.366, 6.559]], "B": [[11.221, 3.885, 4.474], [4.785, 8.07, 5.772], [10.801, 10.161, 4.556], [7.229, 7.628, 9.827], [10.728, 6.998, 0.874], [7.734, 2.039, 6.827]], "O": [[7.118, 0.175, 9.0], [6.691, 1.165, 6.575], [10.288, 10.654, 11.124], [1.899, 7.853, 6.606], [4.83, 4.782, 8.82], [1.818, 1.269, 3.04], [0.241, 11.121, 9.158], [8.666, 2.381, 5.933], [3.937, 7.177, 8.354], [4.647, 6.611, 3.061], [9.683, 10.537, 2.071], [7.42, 9.457, 2.876], [6.967, 10.156, 7.034], [4.755, 11.407, 7.945], [10.686, 0.727, 7.036], [10.999, 6.649, 3.802], [2.256, 0.28, 7.53], [6.105, 6.824, 9.845], [2.829, 3.443, 10.103], [0.063, 4.228, 3.229], [6.424, 4.728, 2.114], [7.966, 0.473, 3.394], [9.429, 9.976, 4.542], [3.306, 11.149, 1.546], [2.975, 0.807, 9.916], [7.171, 8.886, 9.298], [4.13, 4.084, 3.266], [8.703, 5.261, 7.509], [4.273, 9.02, 6.571], [8.458, 7.964, 7.293], [11.276, 11.397, 4.354], [2.064, 5.795, 3.12], [8.075, 9.439, 0.367], [10.624, 3.459, 7.867], [5.378, 0.545, 0.088], [9.383, 10.192, 8.19], [8.417, 7.124, 10.219], [10.577, 5.882, 9.267], [9.909, 6.017, 0.384], [10.476, 8.319, 0.814], [6.321, 2.598, 3.908], [6.093, 5.123, 4.67], [5.463, 0.298, 2.746], [8.633, 6.447, 5.301], [9.659, 0.927, 9.417], [4.121, 6.835, 5.614], [5.369, 2.969, 10.688], [3.964, 5.587, 1.009], [6.365, 6.384, 7.26], [11.38, 2.57, 4.963], [0.366, 9.799, 7.134], [2.499, 9.459, 8.571], [10.632, 4.71, 5.371], [7.908, 2.465, 8.162], [5.484, 9.746, 1.126], [8.886, 4.4, 9.967], [0.104, 9.119, 4.769], [0.84, 11.57, 0.88], [0.304, 6.5, 1.439], [6.775, 2.145, 1.5], [5.933, 8.011, 4.984], [10.991, 7.205, 6.349], [4.217, 2.317, 8.251], [2.617, 1.964, 0.682], [6.632, 7.435, 1.179], [7.694, 1.857, 10.838], [0.616, 1.833, 10.52]], "Si": [[5.298, 6.292, 8.536], [3.57, 0.824, 8.401], [4.895, 11.224, 1.364], [5.329, 6.524, 4.554], [8.015, 9.344, 7.979], [0.446, 8.451, 6.205], [7.965, 6.508, 6.831], [9.415, 5.882, 10.449], [6.254, 1.909, 11.565], [6.675, 1.353, 2.92], [3.138, 8.332, 7.56], [9.769, 4.604, 8.546], [2.116, 0.676, 1.557], [8.576, 10.532, 3.26], [5.796, 4.05, 3.431], [9.652, 9.733, 0.656], [6.894, 8.995, 1.392], [6.324, 11.533, 7.597], [4.34, 3.407, 9.49], [0.459, 5.811, 2.869], [8.105, 1.404, 9.38], [2.188, 2.066, 10.699], [3.515, 5.416, 2.542], [10.34, 11.474, 8.35], [10.252, 6.315, 5.21], [1.412, 10.582, 8.097]]}}, "structure_relaxed_by_dft": {"cubic_cell_side_angstrom": 11.555, "positions_angstrom": {"Al": [[11.52, 0.259, 10.944], [0.523, 1.206, 4.078], [5.647, 6.068, 1.404], [10.274, 2.361, 6.533]], "B": [[11.199, 3.878, 4.465], [4.764, 8.079, 5.744], [10.788, 10.133, 4.552], [7.216, 7.617, 9.813], [10.704, 6.981, 0.87], [7.707, 2.042, 6.797]], "O": [[7.099, 0.182, 8.974], [6.66, 1.164, 6.554], [10.253, 10.645, 11.098], [1.895, 7.833, 6.609], [4.816, 4.774, 8.799], [1.823, 1.262, 3.046], [0.239, 11.111, 9.146], [8.646, 2.38, 5.905], [3.944, 7.18, 8.342], [4.663, 6.593, 3.036], [9.669, 10.499, 2.081], [7.408, 9.418, 2.876], [6.948, 10.131, 7.009], [4.734, 11.376, 7.94], [10.663, 0.726, 7.013], [10.991, 6.636, 3.792], [2.239, 0.291, 7.5], [6.098, 6.801, 9.836], [2.812, 3.446, 10.081], [0.08, 4.216, 3.221], [6.446, 4.711, 2.13], [7.948, 0.456, 3.4], [9.415, 9.937, 4.551], [3.287, 11.116, 1.532], [2.949, 0.808, 9.894], [7.147, 8.874, 9.278], [4.138, 4.069, 3.255], [8.694, 5.246, 7.47], [4.252, 9.024, 6.549], [8.44, 7.943, 7.281], [11.258, 11.371, 4.352], [2.082, 5.788, 3.091], [8.052, 9.437, 0.364], [10.601, 3.443, 7.847], [5.366, 0.537, 0.089], [9.363, 10.172, 8.175], [8.408, 7.12, 10.198], [10.555, 5.862, 9.248], [9.878, 5.996, 0.389], [10.455, 8.302, 0.803], [6.31, 2.579, 3.924], [6.08, 5.113, 4.68], [5.443, 0.282, 2.746], [8.604, 6.449, 5.27], [9.637, 0.938, 9.395], [4.098, 6.833, 5.584], [5.348, 2.966, 10.676], [3.992, 5.55, 0.983], [6.349, 6.371, 7.241], [11.355, 2.561, 4.956], [0.355, 9.776, 7.132], [2.498, 9.456, 8.566], [10.595, 4.698, 5.354], [7.881, 2.471, 8.137], [5.468, 9.707, 1.125], [8.845, 4.392, 9.94], [0.126, 9.094, 4.759], [0.821, 0.006, 0.881], [0.308, 6.48, 1.427], [6.756, 2.132, 1.512], [5.929, 8.002, 4.97], [10.961, 7.185, 6.342], [4.204, 2.315, 8.234], [2.609, 1.966, 0.683], [6.644, 7.405, 1.164], [7.674, 1.864, 10.817], [0.592, 1.848, 10.502]], "Si": [[5.293, 6.28, 8.522], [3.551, 0.825, 8.381], [4.878, 11.185, 1.359], [5.318, 6.517, 4.544], [7.996, 9.325, 7.96], [0.445, 8.429, 6.2], [7.946, 6.492, 6.803], [9.391, 5.868, 10.428], [6.236, 1.905, 11.549], [6.657, 1.335, 2.931], [3.134, 8.328, 7.554], [9.744, 4.588, 8.524], [2.107, 0.675, 1.557], [8.561, 10.493, 3.27], [5.8, 4.033, 3.44], [9.634, 9.714, 0.654], [6.883, 8.966, 1.39], [6.298, 11.504, 7.574], [4.324, 3.405, 9.473], [0.476, 5.798, 2.857], [8.082, 1.413, 9.357], [2.166, 2.073, 10.678], [3.528, 5.398, 2.516], [10.316, 11.456, 8.332], [10.225, 6.303, 5.191], [1.404, 10.566, 8.085]]}}, "run_times": ["melt and quench on the learned potential PET-MAD-S 1.6 (with VASP's single points, to correct its pressure), 6 runs (98 to 103 atoms): 6,280 to 9,338 s each on 4 vCPUs (AMD EPYC).", "r²SCAN+rVV10 relaxation in VASP, 6 runs (98 to 103 atoms): 239 to 995 s each on 16 vCPUs (AMD EPYC, Intel Xeon).", "r²SCAN response to a field in VASP, 4 runs (98 to 103 atoms): 635 to 1,564 s each on 16 vCPUs (AMD EPYC, Intel Xeon).", "r²SCAN response to a field in VASP (again, by damped steps, as the Born charges had missed their sum rule), 2 runs (98 to 103 atoms): 983 to 3,842 s each on 16 vCPUs (AMD EPYC, Intel Xeon).", "r²SCAN+rVV10 force constants in VASP, 4 runs (98 to 103 atoms): 253 to 981 s each on 16 vCPUs (AMD EPYC).", "r²SCAN+rVV10 elastic constants in VASP, 6 runs (98 to 103 atoms): 817 to 1,053 s each on 16 vCPUs (AMD EPYC, Intel Xeon).", "HSE06 levels in VASP, 4 runs (98 to 103 atoms): 89 to 141 s each on 16 vCPUs (AMD EPYC, Intel Xeon).", "r²SCAN optical spectrum in VASP, 4 runs (98 to 103 atoms): 382 to 762 s each on 16 vCPUs (AMD EPYC, Intel Xeon)."]}